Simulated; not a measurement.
{"formula": "Sr3Cr2O8", "space_group": "P1", "property": "dielectric response", "method": {"name": "r²SCAN+U (U = 1 eV on Cr) finite displacements for the vibrations and the Born charges, by forces and Berry phases, and HSE06 perturbation theory for the electronic permittivity, at 0 K, in its magnetic order", "program": "dft", "known_error": "In our tests of this method on magnetic insulators in which HSE06 gave a value, most of them with a U, the electronic permittivity was typically 5% from the measured one (12 crystals, whose mean errors reached 10%), and the static one typically 7% (15, many measured at room temperature, whose mean errors reached 21%)."}, "notes": ["Perturbation theory here doesn't take r²SCAN with spin, so the electronic permittivity is HSE06's, on the same structure.", "The indices and the reflectance, at normal incidence, hold well below the gap and above the vibrations, and the polarisability is by Clausius and Mossotti's relation. A single permittivity is a mean over directions, and the single index and the reflectance follow from the mean electronic permittivity. The principal indices are listed lowest first, and the birefringence is their spread.", "Tensors have x along a and y in the plane of a and b, and a Born tensor is that of the atom at its site's listed position, with a row for each direction of the field. An element's sites are numbered in the structure's order.", "The listed frequencies are harmonic, at Γ and transverse, with each degenerate set given once. Stability away from Γ wasn't calculated.", "The remaining notes are on the crystal's structure and ground state.", "r²SCAN+U can choose the wrong magnetic order, or give one to a crystal that really has none."], "caution": "Some of these results are doubtful; see the notes after them.", "structure": {"cell": {"a": 5.562, "b": 5.563, "c": 7.449, "alpha": 67.98, "beta": 68.14, "gamma": 59.99}, "sites": [["Sr", "1a", 0, 0, 0], ["Sr", "1a", 0.168, 0.2017, 0.3907], ["Sr", "1a", 0.7625, 0.7949, 0.6095], ["Cr", "1a", 0.3717, 0.4036, 0.7832], ["Cr", "1a", 0.5597, 0.5928, 0.217], ["O", "1a", 0.2244, 0.7652, 0.6968], ["O", "1a", 0.2008, 0.715, 0.3129], ["O", "1a", 0.2476, 0.3165, 0.0303], ["O", "1a", 0.2572, 0.2562, 0.6866], ["O", "1a", 0.5976, 0.6768, 0.9698], ["O", "1a", 0.693, 0.7402, 0.2971], ["O", "1a", 0.7315, 0.2824, 0.7018], ["O", "1a", 0.712, 0.2322, 0.3054]], "relaxed_in": "r²SCAN+U (U = 1 eV on Cr)", "starting_structure": "a calculated one from the Alexandria database"}, "values": {"static_permittivity": null, "electronic_permittivity": 3.68, "ionic_permittivity": null, "refractive_index": 1.92, "principal_refractive_indices": [1.912, 1.913, 1.927], "birefringence": 0.015, "reflectance_below_the_gap": 0.099, "electronic_polarisability_Å3_per_formula_unit": 20.3, "static_permittivity_tensor": null, "electronic_permittivity_tensor": [[3.66, 0, 0], [0, 3.66, 0], [0, 0, 3.71]], "born_charges_e": [{"site": "Sr1", "mean": 2.64, "tensor": [[2.79, -0.04, 0.01], [0.03, 2.8, -0.01], [0, -0.04, 2.33]]}, {"site": "Sr2", "mean": 2.86, "tensor": [[2.67, 0.01, 0.09], [-0.02, 2.66, 0.02], [0.2, 0, 3.25]]}, {"site": "Sr3", "mean": 2.86, "tensor": [[2.67, 0.03, -0.1], [-0.03, 2.66, 0.02], [-0.21, 0.02, 3.25]]}, {"site": "Cr1", "mean": 3.57, "tensor": [[3.34, -0.46, 0.35], [-0.5, 3.52, 0.03], [0.48, 0.07, 3.83]]}, {"site": "Cr2", "mean": 3.56, "tensor": [[3.18, 0.43, -0.36], [0.47, 3.68, 0.06], [-0.51, 0.09, 3.83]]}, {"site": "O1", "mean": -1.94, "tensor": [[-1.29, 0.33, -0.13], [0.11, -3.06, 0.45], [-0.3, 0.26, -1.47]]}, {"site": "O2", "mean": -1.87, "tensor": [[-2.45, 0.65, 0.61], [0.57, -1.59, -0.24], [0.55, -0.18, -1.56]]}, {"site": "O3", "mean": -2.02, "tensor": [[-1.03, 0.09, 0.03], [0.06, -1.18, 0.04], [0.21, 0.05, -3.83]]}, {"site": "O4", "mean": -1.86, "tensor": [[-2.32, -0.68, -0.59], [-0.65, -1.7, -0.27], [-0.54, -0.19, -1.56]]}, {"site": "O5", "mean": -2.02, "tensor": [[-1.01, -0.08, -0.07], [-0.04, -1.22, -0.02], [-0.19, 0.03, -3.83]]}, {"site": "O6", "mean": -1.92, "tensor": [[-2.52, -0.84, -0.38], [-1.07, -1.85, -0.29], [0.02, -0.2, -1.38]]}, {"site": "O7", "mean": -1.92, "tensor": [[-2.76, 0.72, 0.44], [0.99, -1.64, -0.24], [0.01, -0.17, -1.37]]}, {"site": "O8", "mean": -1.94, "tensor": [[-1.26, -0.17, 0.1], [0.09, -3.08, 0.46], [0.28, 0.26, -1.48]]}], "infrared_active_frequencies_cm-1": [34, 42, 82, 98, 99, 107, 122, 123, 133, 136, 140, 158, 161, 165, 189, 192, 212, 217, 265, 279, 318, 328, 332, 352, 369, 371, 408, 435, 745, 749, 790, 793, 823, 863, 868, 874], "permittivity_that_each_adds": null, "other_optical_frequencies_cm-1": [], "highest_polar_longitudinal_frequency_cm-1": 965}, "ground_state": {"method": "r²SCAN+U", "program": "dft", "energy_above_hull_meV_per_atom": 0, "magnetic_order": "ferromagnetic"}, "notes_on_the_results": {"notes": ["The static permittivity is too unsure to count as a result. It rests on a polar vibration so soft, at 42 cm⁻¹, that a small error in the forces would change it by more than a fifth. As calculated, the static permittivity would be principal values of 10.3, 20.3 and 47.8, with a mean of 26.1. The lowest vibration that adds 0.1 or more is at 34 cm⁻¹ (kinetic energy 86% O and 13% Sr). The polar vibrations' mean frequency, weighted by what each adds and taken over inverse squares, is only roughly 55 cm⁻¹.", "The lowest optical vibration's kinetic energy is 86% O and 13% Sr, and the highest one's 71% O and 29% Cr.", "Where the gap without exact exchange is narrow or closed, as it is here, HSE06's electronic permittivity can be far off.", "For comparison, the crystal was relaxed again and calculated wholly in PBEsol, with a U of 2.8 eV on Cr. Its volume there is 1.8% smaller. Its gap on the k-mesh is then 0.44 eV. That gives a mean electronic permittivity of 5.40 and a static one of 29.0, with the lowest vibration at 39 cm⁻¹. That relaxation, and any run in PBEsol with phonons or Berry phases, count in this record's times, but not in its values.", "The remaining notes are on the crystal's structure and ground state.", "In our tests on oxides of tetravalent or pentavalent Cr, so narrow a gap in r²SCAN with a U was typically a quarter of HSE06's. So it may be several times too narrow, though the only one that we could set against measurement was too wide."]}, "run_times": {"this_property": ["r²SCAN+U finite-difference Γ-point phonons with their ground state, 2 runs (13 atoms, spin-polarised): 45 min (245 k-points) and 3.1 h (936 k-points) on 16 vCPUs (Intel Xeon).", "r²SCAN+U single point with Berry-phase polarisation, 79 runs (13 atoms, 245 k-points, spin-polarised): 28 s to 1.9 min each on 16 vCPUs, summing to 74 min.", "HSE06 single point (13 atoms, 48 k-points, spin-polarised): 5.5 min on 16 vCPUs (Intel Xeon).", "HSE06 DFPT permittivity and Born charges with their ground state (13 atoms, 48 k-points, further k-points of its own for the field's response, spin-polarised): 10 min on 32 vCPUs (Intel Xeon).", "PBEsol+U single point, 4 runs (13 atoms, spin-polarised): from 15 s (32 k-points, light settings) to 35 s (48 k-points) on 4 vCPUs (Intel Xeon), summing to 1.7 min.", "PBEsol+U single point (13 atoms, 256 k-points, spin-polarised): 37 s on 16 vCPUs (Intel Xeon).", "PBEsol+U search for the lowest filling of the orbitals, 2 runs (13 atoms, 18 k-points, spin-polarised, light settings): 19 s to 4.0 min each on 4 vCPUs (Intel Xeon).", "PBEsol+U relaxation, 2 runs (13 atoms, spin-polarised): 50 s (245 k-points, 2 steps) and 57 s (120 k-points, 9 steps) on 16 vCPUs (Intel Xeon).", "PBEsol+U single point with band energies, 3 runs (13 atoms, 245 k-points, spin-polarised): from 46 s (bands at 382 k-points) to 58 s (bands at 75 k-points) on 16 vCPUs (Intel Xeon), summing to 2.6 min.", "PBEsol+U DFPT Γ-point phonons, permittivity and Born charges with their ground state (13 atoms, 245 k-points, further k-points of its own for the field's response, spin-polarised): 15 min on 16 vCPUs (Intel Xeon).", "PBEsol+U DFPT Γ-point phonons with their ground state (13 atoms, 936 k-points, spin-polarised): 35 min on 16 vCPUs (Intel Xeon).", "Together these used 103 vCPU-hours."]}}